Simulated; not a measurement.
{"formula": "Ag2As2Se5", "space_group": "C2/m", "property": "Bader charges", "method": {"name": "r²SCAN+rVV10, with Bader's analysis of the density", "program": "our DFT code", "known_error": "In our tests on over 100 crystals, our DFT code's and VASP's mean charges of an element differed by 0.01 e in the median, and by about 0.3 e at most, in perchlorates, where our DFT code's match a calculation with all the electrons."}, "notes": ["Sites are numbered by element in the order of the structure's list, and are given only where an element's atoms differ by 0.05 e or more.", "A Bader charge is not an oxidation state: in a salt it's usually smaller, and in an alloy it also counts how the atoms share the space.", "Our own script averages the atoms' charges, and gives any maximum of the density on a bond between two like atoms of a non-metal or metalloid to those atoms.", "Electrons between the atoms, as in an electride, count as an atom's unless the density has a maximum there."], "structure": {"cell": {"a": 19.225, "b": 3.589, "c": 6.806, "beta": 102.89}, "sites": [["Ag", "4i", 0.4047, 0, 0.0417], ["As", "4i", 0.1025, 0, 0.5066], ["Se", "2a", 0, 0, 0], ["Se", "4i", 0.1745, 0, 0.8437], ["Se", "4i", 0.3319, 0, 0.6194]], "relaxed_in": "r²SCAN+rVV10", "starting_structure": "a calculated one from the Alexandria database"}, "values": {"mean_charges_e": {"Ag": 0.39, "As": 0.53, "Se": -0.37}, "charges_of_unlike_sites_e": {"Se1": -0.51, "Se2": -0.34, "Se3": -0.32}, "mean_basin_volumes_Å3": {"Ag": 19.8, "As": 24.5, "Se": 28.1}}, "ground_state": {"method": "r²SCAN+rVV10", "program": "our DFT code", "energy_above_hull_meV_per_atom": 96, "magnetic_order": "none"}, "run_times": {"this_property": ["Our DFT code, r²SCAN+rVV10 single point with Bader charges (9 atoms, 392 k-points): 17 s on 16 vCPUs (AMD EPYC)."]}}